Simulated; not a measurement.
{"formula": "GdOCl", "space_group": "P4/nmm", "property": "relaxed structure and formation energy", "method": {"name": "r²SCAN", "program": "dft", "known_error": "On oxides and halides in our tests, it missed measured formation enthalpies by 0.07 eV per atom and volumes by 1% on average. Its competing phases and elements may have used any of our builds. Put on one zero, their energies agreed within 0.13 meV per atom in nine of ten, but about one magnetic run in fifty ended in another state."}, "notes": ["A learned potential took the relaxation's first steps, and DFT finished it. No distortion of lower symmetry was looked for, except any that an order of spins or orbitals brings, so the crystal may be unstable against one.", "The hull is built from a list of measured and predicted phases of these elements, in the same method. Most of those were relaxed by a learned potential and then loosely by DFT, which in a few left the potential's cell as it was.", "The formation energy is relative to ferromagnetic hcp Gd, O₂ molecules and Cl₂ molecules.", "Its gap is called direct or indirect in the zone of the magnetic cell, which is twice as large as the crystal's primitive cell and folds its bands.", "The gap in r²SCAN is typically 20 to 30% too narrow, by our tests.", "r²SCAN can choose the wrong magnetic order, or give one to a crystal that really has none."], "structure": {"origin_choice": 2, "cell": {"a": 3.935, "c": 6.759}, "sites": [["Gd", "2c", 0.25, 0.25, 0.1703], ["O", "2a", 0.75, 0.25, 0], ["Cl", "2c", 0.25, 0.25, 0.6303]], "relaxed_in": "r²SCAN", "before_relaxation": {"source": "a calculated one from the Materials Project", "space_group": "P4/nmm", "origin_choice": 2, "cell": {"a": 3.943, "c": 6.718}, "sites": [["Gd", "2c", 0.25, 0.25, 0.1712], ["O", "2a", 0.75, 0.25, 0], ["Cl", "2c", 0.25, 0.25, 0.6287]]}}, "values": {"formation_energy_eV_per_atom": -3.379, "energy_above_hull_meV_per_atom": 0, "cohesive_energy_eV_per_atom": 6.1, "band_gap_eV": 4.44, "gap_is_direct": true, "least_direct_gap_eV": 4.44, "density_g_per_cm3": 6.62, "volume_Å3_per_atom": 17.45, "magnetic_order": "antiferromagnetic", "kind_of_order_is_decided_in_this_method": true, "net_moment_μB_per_formula_unit": 0.0, "dimensions_of_bonding": 3, "is_polar": false, "nearest_neighbours_Å": {"Gd–O": 2.28, "Gd–Cl": 3.09}, "neighbours": {"Gd": "4 O at 2.28 Å and 5 Cl (4 at 3.09 and 1 at 3.11 Å) [1 more Cl at 3.65 Å]", "O": "4 Gd at 2.28 Å", "Cl": "5 Gd (4 at 3.09 and 1 at 3.11 Å)"}, "shortest_distances_of_other_pairs_Å": {"Gd–Gd": 3.61}, "lowest_mixture_of_other_formulas": [{"formula": "Gd2O3", "space_group": "Ia-3", "share_of_atoms": 0.556, "formation_energy_eV_per_atom": -3.722, "structure_is_from": "the Materials Project"}, {"formula": "GdCl3", "space_group": "P6_3/m", "share_of_atoms": 0.444, "formation_energy_eV_per_atom": -2.603, "structure_is_from": "the Materials Project"}], "energy_above_that_mixture_meV_per_atom": -155}, "measured": ["The measured enthalpy of formation is −3.391 eV per atom, by solution calorimetry, taken here to be of the form with space group P4/nmm (Burns, thesis, 1995).", "Another published value of the enthalpy of formation is −3.436 eV per atom, at 298 K, by oxide melt solution calorimetry, taken here to be of the form with space group P4/nmm (Yang, thesis, 2022).", "A measured enthalpy of formation is usually for about 298 K, and from the elements in their standard states. It includes zero-point motion and the heat that the compound and its elements take up from 0 K, which a calculated formation energy leaves out.", "Measured: formation enthalpy -994.6 kJ/mol (powder, 298 K, oxide melt drop solution calorimetry)."], "notes_on_the_results": {"notes": ["Through its 4 O and 5 Cl, Gd shares faces with 4 Gd, edges with 8 Gd, and corners with 4 Gd.", "Another structure of this formula, one built by analogy with a form of YOCl, in space group R-3m, lies 21 meV per atom above the crystal.", "The relaxed crystal is itself among the listed phases, one from the Materials Project, and the Materials Project or the COD lists a sample in its space group."]}, "run_times": {"relaxation_and_ground_state": ["r²SCAN single point, 15 runs (spin-polarised): from 7 s (6 atoms, 108 k-points, light settings) to 13 s (12 atoms, 196 k-points) on 4 vCPUs (AMD EPYC), summing to 2.5 min.", "r²SCAN relaxation (6 atoms, 96 k-points, spin-polarised, 6 steps): 11 s on 4 vCPUs (AMD EPYC).", "r²SCAN single point with band energies (12 atoms, 196 k-points, bands at 40 k-points, spin-polarised): 7 s on 16 vCPUs (AMD EPYC).", "r²SCAN single point with band energies (12 atoms, 196 k-points, bands at 10 k-points, spin-polarised): 18 s on 4 vCPUs (AMD EPYC).", "Together these used 14 vCPU-minutes."]}}